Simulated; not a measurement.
{"formula": "Nd3Os4Ge13", "space_group": "Pm-3n", "property": "orbital make-up of the electronic states", "method": {"name": "r²SCAN, with Löwdin's projections of the states", "program": "our DFT code", "known_error": "In our tests on 61 crystals, our DFT code and VASP agreed within 0.05 eV on a centre and 1 point on a share nine times in ten, but another choice of orbitals often changes a share by 10 to 60% of itself, and typically moves a centre by 0.1 eV, or by 0.3 for an early metal's d and 0.7 for a metal's p."}, "notes": ["Our DFT code projects the states on free atoms' orbitals, made orthogonal by Löwdin's method, and our own script averages over energy, so counts and shares are approximate.", "A shell's centre is the mean energy of the middle 80% of its filled states, over all its element's atoms, and its marks are the means around their 10% and 90% points. Its count includes its share of the bonds, so a formally empty shell has one too.", "Energies are from the Fermi level, and states are counted down to −12 eV, or −17 for Nd 5d, Ge 4s and Ge 4p. A shell may have gaps between its marks, so its centre is a mean and needn't be a level. Weight in a distant band can pull a mark far out, and the centre too.", "Densities of states are of both spins, and are converged to about 5%, except beside narrow peaks and in dips. Those at the Fermi level are averaged over about 0.1 eV, so beside a steep edge they take in its tail.", "The rest of the states lies in shells that aren't named, such as most elements' outer s, or in no orbital, as between the atoms. Most metals' empty p shells aren't projected on, so their neighbours' counts and shares take in part of that weight.", "The d shell of Nd is wide enough to take in part of the neighbours' states, so its weight in the filled states and at the Fermi level can be too high.", "These states are calculated without spin–orbit coupling, which would split Os 5d.", "The remaining notes are on the crystal's structure and ground state.", "Nd is calculated as trivalent, with its 4f electrons held in the core, so their moment and levels are left out. Its PAW file is pslibrary's, regenerated with an added f projector that was set by agreement with VASP.", "The ground state's values with spin–orbit coupling are our DFT code's without it, plus the changes that VASP finds in r²SCAN, since our DFT code can't add it with our PAW files that hold 4f electrons in the core."], "structure": {"cell": {"a": 9.124}, "sites": [["Nd", "6c", 0.25, 0, 0.5], ["Os", "8e", 0.25, 0.25, 0.25], ["Ge", "2a", 0, 0, 0], ["Ge", "24k", 0, 0.1443, 0.291]], "relaxed_in": "r²SCAN", "starting_structure": "a calculated one from the Materials Project"}, "values": {"filled_shells": {"Nd 5d": {"electrons_per_atom": 2.2, "centre_eV": -3.1, "lower_mark_eV": -8.7, "upper_mark_eV": -0.8}, "Os 5d": {"electrons_per_atom": 7.2, "centre_eV": -2.74, "lower_mark_eV": -5.6, "upper_mark_eV": -0.8}, "Ge 4s": {"electrons_per_atom": 1.5, "centre_eV": -8.5, "lower_mark_eV": -11.2, "upper_mark_eV": -3.6}, "Ge 4p": {"electrons_per_atom": 2.6, "centre_eV": -3.39, "lower_mark_eV": -8.1, "upper_mark_eV": -0.8}}, "states_at_the_fermi_level_per_eV_per_atom": 0.42, "mean_states_per_eV_per_atom_in_ranges_from_the_fermi_level": {"−1.5 to 0 eV": 0.59, "−0.3 to 0 eV": 0.42, "0 to 0.3 eV": 0.38, "0 to 1.5 eV": 0.3}, "shares_at_the_fermi_level_percent": {"Ge 4p": 47, "Os 5d": 30, "Nd 5d": 13, "Ge 4s": 5, "the rest": 5}, "states_at_the_fermi_level_per_eV_per_atom_of_its_element": {"Nd 5d": 0.35, "Os 5d": 0.63, "Ge 4s": 0.035, "Ge 4p": 0.3}}, "ground_state": {"method": "r²SCAN", "program": "our DFT code", "energy_above_hull_meV_per_atom": 66, "magnetic_order_without_4f_moments": "none"}, "notes_on_the_results": {"notes": ["Within 1.5 eV of the Fermi level the density of states, per eV and atom and averaged over about 0.1 eV, is highest (0.83) at −1.25 eV. It stays above half of that from −2.08 to −0.53 eV, which reaches beyond those 1.5 eV. Within 1.5 eV of the Fermi level it is lowest (0.21) at +1.15 eV."]}, "run_times": {"this_property": ["Our DFT code, r²SCAN single point with density of states (40 atoms, 4×4×4 k-mesh, 8×8×8 k-mesh for the density of states): 2.5 min on 16 vCPUs (Intel Xeon)."]}}